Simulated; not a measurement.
{"formula": "Y4Co3Ga16", "space_group": "P4/mmm", "property": "phonon-limited electrical resistivity", "method": {"name": "Harmonic phonons and their coupling to the electrons by linear response in r²SCAN, without spin–orbit coupling, and then the Boltzmann equation, whose result our own script scales to the converged plasma energy", "program": "dft", "known_error": "In our tests it gave 0.35 to 1.6 times the measured resistivities of 37 compounds, and typically 0.85 times."}, "notes": ["The mesh of phonons stands for a supercell 11 Å wide. The electrons' smearing of 0.4 eV, with which the phonons were calculated, can hide a weak charge-density wave. For the sums over the Fermi surface, the phonons and their coupling were interpolated onto a much denser mesh.", "The resistivity that is given without an axis is the inverse of the conductivity's mean over directions, the mean free path is a mean too, and the plasma energy a root mean square.", "In our tests on 20 superconductors, λ in r²SCAN was typically 1.5 times the value inferred from experiment."], "caution": "Some of these results are doubtful; see the notes after them.", "values": {"resistivity_300K_microohm_cm": 26, "resistivity_by_axis_300K_microohm_cm": {"a": 19, "c": 85}, "resistivity_rise_300K_percent_per_K": 0.36, "resistivity_77K_microohm_cm": 4.0, "resistivity_of_8nm_wire_along_best_of_three_axes_300K_microohm_cm": 55, "current_weighted_mean_free_path_300K_nm": 16, "drude_lifetime_300K_fs": 25, "electronic_thermal_conductivity_by_wiedemann_franz_300K_W_per_m_K": 28, "plasma_energy_eV": 2.7, "plasma_energy_by_axis_eV": {"a": 3.1, "c": 1.5}, "root_mean_square_fermi_speed_1e6_m_per_s": 0.57, "states_of_both_spins_at_fermi_level_per_eV_per_atom": 0.15, "electron_phonon_coupling_lambda": 0.16, "transport_electron_phonon_coupling": 0.17, "phonon_energy_below_which_half_of_the_transport_coupling_lies_meV": 17, "phonon_energy_below_which_half_of_the_resistivity_at_77K_lies_meV": 14}, "structure": {"cell": {"a": 5.978, "c": 11.015}, "sites": [["Y", "4i", 0, 0.5, 0.1953], ["Co", "1a", 0, 0, 0], ["Co", "2e", 0, 0.5, 0.5], ["Ga", "2g", 0, 0, 0.2194], ["Ga", "2h", 0.5, 0.5, 0.1931], ["Ga", "4j", 0.281, 0.281, 0], ["Ga", "8r", 0.2493, 0.2493, 0.3854]], "relaxed_in": "r²SCAN", "starting_structure": "a calculated one from the Materials Project"}, "ground_state": {"method": "r²SCAN", "program": "dft", "energy_above_hull_meV_per_atom": 0, "magnetic_order": "none"}, "notes_on_the_results": {"notes": ["The density of states is averaged over much less than 0.1 eV, and a mean over that range differs from it.", "In μΩ cm, the resistivity is 1207 times the transport coupling, λ_tr, over the square of the plasma energy in eV, times 0.96 for how fully 300 K excites the phonons, and times 1.00 for the rest: the current favours the states that scatter least, and the bands change within kT of the Fermi level. The rise with temperature and the value at 77 K are by Ziman's formula, which at 77 K lay 10 to 80% above the full Boltzmann equation in our tests.", "The wire is a square one along a, the best of three directions at right angles, whose walls scatter every electron diffusely. Wires in other directions may differ: in our two tests on cubic metals, they gave up to 7% more in NiAl, and about twice as much in ReO₃.", "The mean free path isn't scaled to the converged plasma energy, and its convergence with the mesh for the Fermi surface wasn't checked. With an eighth of the points on the mesh for the Fermi surface, the resistivity comes out within 1%, and the wire's differs by under 1%. The full mesh's density of states is within 3% of the converged one. The phonons' own mesh wasn't refined. At q = (0, 0, 0.5), q = (0.5, 0, 0.5) and q = (0.5, 0.5, 0.5) in the reciprocal axes of the cell that is given, where a distortion would double the primitive cell, the phonons are merely interpolated, so an instability there could be missed."]}, "run_times": {"this_property": ["r²SCAN single point (23 atoms, 32 k-points): 12 s on 4 vCPUs (AMD EPYC).", "r²SCAN single point (23 atoms, 216 k-points): 15 s on 16 vCPUs (AMD EPYC).", "r²SCAN relaxation (23 atoms, 100 k-points, 2 steps): 10 s on 16 vCPUs (AMD EPYC).", "r²SCAN DFPT electron–phonon coupling with its ground state, Boltzmann resistivity and Eliashberg equations (23 atoms, 108 k-points, 4-point q-mesh, 2,048-point fine k- and q-mesh): 32 min on 60 vCPUs (AMD EPYC).", "Together these used 32 vCPU-hours."]}}